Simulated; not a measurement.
{"formula": "Ba4SrF10", "space_group": "I4/m", "property": "effective masses", "method": {"name": "r²SCAN without spin–orbit coupling or phonons, as the bare bands' conductivity masses, averaged over each edge's carriers at 300 K", "program": "The DFT code and BoltzTraP2 26.3.1", "known_error": "We have no test on bands as narrow as its holes', whose masses depend strongly on the functional, and whose real carriers often hop as small polarons, while in our tests the electrons' masses of 12 semiconductors were 8% off HSE06's."}, "notes": ["A carrier's mass is the harmonic mean over directions.", "The distance to the next band is the least at one k-point, among the states within 0.1 eV of the edge.", "Coordinates of k are in the reciprocal axes of the conventional cell.", "The remaining notes are on the crystal's structure and ground state.", "The gap of a halide in r²SCAN is typically 25 to 35% too narrow, by our tests."], "values": {"electron_mass_mₑ": 0.53, "electron_masses_by_direction_mₑ": {"in the ab plane": 0.53, "along c": 0.52}, "electron_density_of_states_mass_mₑ": 0.52, "effective_density_of_conduction_states_at_300_K_per_cm3": 9.4e+18, "conduction_bottom_at": "Γ", "distance_to_the_next_conduction_band_eV": 0.55, "hole_mass_mₑ": 10, "hole_masses_by_direction_mₑ": {"in the ab plane": 15, "along c": 6.0}, "hole_density_of_states_mass_mₑ": 23, "effective_density_of_valence_states_at_300_K_per_cm3": 2.7e+21, "valence_top_at": "near k = (0.5, 0, 0)", "distance_to_the_next_valence_band_eV": 0.0}, "structure": {"cell": {"a": 9.664, "c": 6.119}, "sites": [["Ba", "8h", 0.2024, 0.3991, 0], ["Sr", "2a", 0, 0, 0], ["F", "4d", 0, 0.5, 0.25], ["F", "16i", 0.0967, 0.1931, 0.2406]], "relaxed_in": "r²SCAN", "starting_structure": "a calculated one from the Alexandria database"}, "ground_state": {"method": "r²SCAN", "program": "dft", "energy_above_hull_meV_per_atom": 8, "magnetic_order": "none"}, "run_times": {"this_property": ["r²SCAN single point with band energies (15 atoms, 32 k-points, bands at 31 k-points): 15 s on 4 vCPUs (AMD EPYC).", "r²SCAN single point with band energies, 4 runs (15 atoms, 32 k-points): from 10 s (bands at 206 k-points) to 24 s (bands at 320 k-points) on 16 vCPUs (AMD EPYC), summing to 61 s.", "BoltzTraP2, band interpolation and Boltzmann transport (15 atoms, 17 bands, 469 irreducible k-points): 7 s on 4 vCPUs (AMD EPYC).", "Together these used 18 vCPU-minutes."]}}